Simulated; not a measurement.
{"formula": "Zr3NiPdAuZn3", "space_group": "P-6", "property": "Bader charges", "method": {"name": "r²SCAN, with Bader's analysis of the density", "program": "our DFT code", "known_error": "In our tests on over 100 crystals, our DFT code's and VASP's mean charges of an element differed by 0.01 e in the median, and by about 0.3 e at most, in perchlorates, where our DFT code's match a calculation with all the electrons."}, "notes": ["A Bader charge is not an oxidation state: in a salt it's usually smaller, and in an alloy it also counts how the atoms share the space.", "Our own script averages the atoms' charges, and gives any maximum of the density on a bond between two like atoms of a non-metal or metalloid to those atoms.", "Electrons between the atoms, as in an electride, count as an atom's unless the density has a maximum there.", "The values leave out spin–orbit coupling."], "structure": {"cell": {"a": 7.133, "c": 3.46}, "sites": [["Zr", "3j", 0.0662, 0.3199, 0], ["Ni", "1b", 0, 0, 0.5], ["Pd", "1d", "1/3", "2/3", 0.5], ["Au", "1e", "2/3", "1/3", 0], ["Zn", "3k", 0.3886, 0.3282, 0.5]], "relaxed_in": "r²SCAN", "starting_structure": "a calculated one from the Open Quantum Materials Database"}, "values": {"mean_charges_e": {"Zr": 1.61, "Ni": -1.41, "Pd": -1.55, "Au": -1.31, "Zn": -0.19}, "mean_basin_volumes_Å3": {"Zr": 14.5, "Ni": 18.1, "Pd": 22.4, "Au": 22.8, "Zn": 15.3}}, "ground_state": {"method": "r²SCAN", "program": "our DFT code", "energy_above_hull_meV_per_atom": 8, "magnetic_order": "none"}, "run_times": {"this_property": ["Our DFT code, r²SCAN single point with Bader charges (9 atoms, 686 k-points): 65 s on 4 vCPUs (Intel Xeon)."]}}